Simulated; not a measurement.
{"formula": "KNaEuNbO5", "space_group": "P4/nmm", "property": "electric field gradients and quadrupole couplings", "method": {"name": "r²SCAN", "program": "dft", "known_error": "In our tests on 74 crystals, none a known magnet or with a U, 83 quadrupole couplings lay typically 10% from the measured ones, but small ones can be far off, and in four salts with nearly degenerate d orbitals Fe's Mössbauer splittings were mostly 1.6 to 3 times too large."}, "notes": ["The gradients are for atoms at rest. Vzz is the tensor's principal value of largest size. A coupling is the size of eQVzz/h, for the isotope's tabulated quadrupole moment Q (Stone, IAEA, INDC(NDS)-0833, 2021). A site's number counts its element's sites in the structure's order.", "Spin–orbit coupling is left out, which can move the gradients at and beside Eu. In our tests it moved some heavy elements' by next to nothing, and Bi's in Bi₂Se₃ by over half.", "The gradients are those of the magnetic state, whose order, uneven filling of the orbitals or slight distortion can give a site a gradient or an asymmetry that the structure's symmetry forbids. Where it makes a site's atoms differ, the largest is given. An NQR line leaves out the hyperfine field of that order, which would split it.", "The remaining notes are on the crystal's structure and ground state.", "r²SCAN puts Eu's filled 4f levels too high, which narrows the gap of a compound of divalent Eu or closes it, and its volume can be 5% too small. It also binds trivalent Eu too weakly, by about 0.6 eV for each Eu atom beyond its usual error, in our test against measurement.", "Beside the open 4f shell of trivalent Ce, Eu or Yb, the gap in r²SCAN usually opens at the 4f levels, and was 4 to 8 times too narrow in our tests on five oxides.", "r²SCAN can choose the wrong magnetic order, or give one to a crystal that really has none."], "caution": "The crystal's structure or ground state is in some doubt; see the notes after the results.", "values": {"sites": {"K": {"Vzz_1e21_V_per_m2": 2.08, "asymmetry": 0.0, "isotope": "39K", "quadrupole_coupling_size_MHz": 3.03, "highest_NQR_line_MHz": 1.51}, "Na": {"Vzz_1e21_V_per_m2": 0.77, "asymmetry": 0.0, "Vzz_axis": "along c (towards a neighbouring O)", "isotope": "23Na", "quadrupole_coupling_size_MHz": 1.95, "highest_NQR_line_MHz": 0.974}, "Eu": {"Vzz_1e21_V_per_m2": null}, "Nb": {"Vzz_1e21_V_per_m2": 9.4, "asymmetry": 0.0, "isotope": "93Nb", "quadrupole_coupling_size_MHz": 72.7, "highest_NQR_line_MHz": 12.1}, "O1": {"Vzz_1e21_V_per_m2": 0.166, "asymmetry": 0.0, "isotope": "17O", "quadrupole_coupling_size_MHz": 0.103, "highest_NQR_line_MHz": 0.031}, "O2": {"Vzz_1e21_V_per_m2": 1.3, "asymmetry": 0.24, "isotope": "17O", "quadrupole_coupling_size_MHz": 0.805, "highest_NQR_line_MHz": 0.239}}}, "structure": {"origin_choice": 2, "cell": {"a": 5.676, "c": 8.217}, "sites": [["K", "2a", 0.75, 0.25, 0], ["Na", "2c", 0.25, 0.25, 0.2422], ["Eu", "2b", 0.75, 0.25, 0.5], ["Nb", "2c", 0.25, 0.25, 0.741], ["O", "2c", 0.25, 0.25, 0.9652], ["O", "8j", 0.0184, 0.0184, 0.6691]], "relaxed_in": "r²SCAN", "starting_structure": "a calculated one from the Materials Project"}, "ground_state": {"method": "r²SCAN", "program": "dft", "energy_above_hull_meV_per_atom": 0, "magnetic_order": "antiferromagnetic"}, "notes_on_the_results": {"notes": ["In 10²¹ V/m², Vzz comes out as +3.56 (asymmetry 0.00) at Eu. That isn't given as a value, since the f shell isn't half full, and this calculation can't be relied on for which of its orbitals are filled.", "The remaining notes are on the crystal's structure and ground state.", "Its Eu has a moment of about 6 μB, which marks it as trivalent, or nearly so. The real trivalent ion has no moment in its ground state, since its orbital moment, which is left out here, cancels its spin. r²SCAN also puts its one empty majority-spin 4f level at or just above the Fermi level, which closes any real gap or makes it far too narrow."]}, "run_times": {"this_property": ["r²SCAN single point with electric field gradients (18 atoms, 150 k-points, spin-polarised): 97 s on 4 vCPUs (AMD EPYC)."]}}